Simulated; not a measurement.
{"formula": "Ba7Au4P", "space_group": "Cm", "property": "Bader charges", "method": {"name": "r²SCAN, with Bader's analysis of the density", "program": "our DFT code", "known_error": "In our tests on over 100 crystals, our DFT code's and VASP's mean charges of an element differed by 0.01 e in the median, and by about 0.3 e at most, in perchlorates, where our DFT code's match a calculation with all the electrons."}, "notes": ["Sites are numbered by element in the order of the structure's list, and are given only where an element's atoms differ by 0.05 e or more.", "A Bader charge is not an oxidation state: in a salt it's usually smaller, and in an alloy it also counts how the atoms share the space.", "Our own script averages the atoms' charges, and gives any maximum of the density on a bond between two like atoms of a non-metal or metalloid to those atoms.", "Electrons between the atoms, as in an electride, count as an atom's unless the density has a maximum there.", "The values leave out spin–orbit coupling."], "values": {"mean_charges_e": {"Ba": 1.15, "Au": -1.54, "P": -1.91}, "charges_of_unlike_sites_e": {"Ba1": 1.17, "Ba2": 1.04, "Ba3": 1.21, "Ba4": 1.11, "Ba5": 1.21, "Ba6": 1.1, "Ba7": 1.25, "Au1": -1.56, "Au2": -1.55, "Au3": -1.67, "Au4": -1.39}, "mean_basin_volumes_Å3": {"Ba": 34.6, "Au": 49.1, "P": 44.1}}, "structure": {"cell": {"a": 15.53, "b": 4.587, "c": 14.08, "beta": 105.65}, "sites": [["Ba", "2a", 0, 0, 0], ["Ba", "2a", 0.0742, 0, 0.5616], ["Ba", "2a", 0.2951, 0, 0.4132], ["Ba", "2a", 0.3814, 0, 0.724], ["Ba", "2a", 0.5507, 0, 0.2813], ["Ba", "2a", 0.6907, 0, 0.8182], ["Ba", "2a", 0.7682, 0, 0.1313], ["Au", "2a", 0.037, 0, 0.7793], ["Au", "2a", 0.3361, 0, 0.9543], ["Au", "2a", 0.7317, 0, 0.5803], ["Au", "2a", 0.9209, 0, 0.348], ["P", "2a", 0.1535, 0, 0.1999]], "relaxed_in": "r²SCAN", "starting_structure": "a calculated one from the Alexandria database"}, "ground_state": {"method": "r²SCAN", "program": "our DFT code", "energy_above_hull_meV_per_atom": 44, "magnetic_order": "none"}, "run_times": {"this_property": ["Our DFT code, r²SCAN single point with Bader charges (12 atoms, 225 k-points): 33 s on 16 vCPUs (AMD EPYC)."]}}